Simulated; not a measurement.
{"formula": "LiEuP3O9", "space_group": "P-1", "property": "orbital make-up of the electronic states", "method": {"name": "r²SCAN, with Löwdin's projections of the states", "program": "our DFT code", "known_error": "In our tests on 61 crystals, our DFT code and VASP agreed within 0.05 eV on a centre and 1 point on a share nine times in ten, but another choice of orbitals often changes a share by 10 to 60% of itself, and typically moves a centre by 0.1 eV, or by 0.3 for an early metal's d and 0.7 for a metal's p."}, "notes": ["Our DFT code projects the states on free atoms' orbitals, made orthogonal by Löwdin's method, and our own script averages over energy, so counts and shares are approximate.", "A shell's centre is the mean energy of the middle 80% of its filled states, over all its element's atoms, and its marks are the means around their 10% and 90% points. Its count includes its share of the bonds, so a formally empty shell has one too.", "Energies are from the valence-band top, and states are counted down to −12 eV. A shell may have gaps between its marks, so its centre is a mean and needn't be a level. Weight in a distant band can pull a mark far out, and the centre too.", "The shares of the highest filled and the lowest empty state are means over any states that are degenerate with them. Those within 0.3 eV can differ, since a flatter band nearby can outweigh that state.", "The d shell of Eu is wide enough to take in part of the neighbours' states, so its weight in the filled states can be too high.", "These states are calculated without spin–orbit coupling, which would split Eu 4f.", "The remaining notes are on the crystal's structure and ground state.", "r²SCAN can make the volume of a compound of divalent Eu 5% too small.", "r²SCAN puts europium's filled 4f states too high, so the real gap may be much wider than r²SCAN's.", "r²SCAN can choose the wrong magnetic order, or give one to a crystal that really has none."], "caution": "Some of these results are doubtful; see the notes after them.", "values": {"filled_shells": {"Eu 5d": {"electrons_per_atom": 0.7, "centre_eV": -8.24, "lower_mark_eV": -10.8, "upper_mark_eV": -6.0}, "Eu 4f": {"electrons_per_atom": 7.0, "centre_eV": -0.07, "lower_mark_eV": -0.1, "upper_mark_eV": 0.0}, "P 3p": {"electrons_per_atom": 0.8, "centre_eV": -9.59, "lower_mark_eV": -11.1, "upper_mark_eV": -6.9}, "O 2p": {"electrons_per_atom": 4.6, "centre_eV": -7.8, "lower_mark_eV": -10.6, "upper_mark_eV": -5.9}}, "shares_within_0.3_eV_of_the_valence_band_top_percent": {"Eu 4f": 99}, "shares_within_0.3_eV_of_the_conduction_band_bottom_percent": {"Eu 5d": 5, "O 2p": 4, "P 3p": 1, "the rest": 90}, "shares_of_the_highest_filled_state_percent": {"Eu 4f": 99, "O 2p": 1}, "shares_of_the_lowest_empty_state_percent": {"Eu 5d": 5, "O 2p": 3, "P 3p": 1, "the rest": 92}, "other_spins_edge_below_the_valence_band_top_eV": 5.52, "other_spins_edge_above_the_conduction_band_bottom_eV": 0.14, "top_and_bottom_have_opposite_spins": false}, "structure": {"cell": {"a": 6.779, "b": 7.193, "c": 7.378, "alpha": 83.43, "beta": 80.38, "gamma": 81.52}, "sites": [["Li", "2i", 0.0337, 0.1747, 0.1738], ["Eu", "2i", 0.4846, 0.7713, 0.849], ["P", "2i", 0.0883, 0.6144, 0.2168], ["P", "2i", 0.2712, 0.8445, 0.4421], ["P", "2i", 0.3496, 0.2852, 0.7668], ["O", "2i", 0.1244, 0.7491, 0.0492], ["O", "2i", 0.1456, 0.3555, 0.6903], ["O", "2i", 0.1499, 0.4085, 0.2039], ["O", "2i", 0.1817, 0.6711, 0.3852], ["O", "2i", 0.2085, 0.8559, 0.644], ["O", "2i", 0.2435, 0.0141, 0.3089], ["O", "2i", 0.3342, 0.1145, 0.9023], ["O", "2i", 0.4327, 0.4399, 0.8357], ["O", "2i", 0.4882, 0.2311, 0.5753]], "relaxed_in": "r²SCAN", "starting_structure": "a guess, made by putting other elements into another crystal's structure, and relaxing or resizing it with learned potentials"}, "ground_state": {"method": "r²SCAN", "program": "our DFT code", "energy_above_hull_meV_per_atom": 21, "magnetic_order": "ferromagnetic", "kind_of_order_is_decided_in_this_method": false}, "notes_on_the_results": {"notes": ["What a shell has below the lowest energy that is counted, as in the 2s bands of N, O and F, is left out, so its count can be short. That limit may run through a band here, so the marks and centres of P 3p and O 2p may depend on it.", "The rest of the states lies in shells that aren't named, such as most elements' outer s, or in no orbital, as between the atoms. At the conduction-band bottom it is so large that the named shells are a poor description. Most metals' empty p shells aren't projected on, so their neighbours' counts and shares take in part of that weight.", "The remaining notes are on the crystal's structure and ground state.", "Going by its formulas, the lowest mixture of competing phases holds more trivalent Eu than the crystal does. r²SCAN binds that ion too weakly, and so puts the crystal too low against that mixture.", "The magnetic order is undecided, since the lowest states are too close to rank with confidence.", "The gap depends on the order: in r²SCAN and on the same k-points, another state, with opposed spins and no net moment, has a gap that is 0.07 eV wider."]}, "run_times": {"this_property": ["Our DFT code, r²SCAN single point with density of states (28 atoms, 80 k-points, 576-point k-mesh for the density of states, spin-polarised): 7.0 min on 16 vCPUs (Intel Xeon)."]}}